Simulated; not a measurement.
{"formula": "HfTiNi2", "space_group": "P2_1/m", "property": "orbital make-up of the electronic states", "method": {"name": "r²SCAN, with Löwdin's projections of the states", "program": "our DFT code", "known_error": "In our tests on 61 crystals, our DFT code and VASP agreed within 0.05 eV on a centre and 1 point on a share nine times in ten, but another choice of orbitals often changes a share by 10 to 60% of itself, and typically moves a centre by 0.1 eV, or by 0.3 for an early metal's d and 0.7 for a metal's p."}, "notes": ["Our DFT code projects the states on free atoms' orbitals, made orthogonal by Löwdin's method, and our own script averages over energy, so counts and shares are approximate.", "A shell's centre is the mean energy of the middle 80% of its filled states, over all its element's atoms, and its marks are the means around their 10% and 90% points. Its count includes its share of the bonds, so a formally empty shell has one too.", "Energies are from the Fermi level, and states are counted down to −12 eV, or −17 for Hf 5d and Ti 3d. A shell may have gaps between its marks, so its centre is a mean and needn't be a level. Weight in a distant band can pull a mark far out, and the centre too.", "Densities of states are of both spins, and are converged to about 5%, except beside narrow peaks and in dips. Those at the Fermi level are averaged over about 0.1 eV, so beside a steep edge they take in its tail.", "The rest of the states lies in shells that aren't named, such as most elements' outer s, or in no orbital, as between the atoms. Most metals' empty p shells aren't projected on, so their neighbours' counts and shares take in part of that weight.", "These states are calculated without spin–orbit coupling, which would split Hf 5d."], "values": {"filled_shells": {"Hf 5d": {"electrons_per_atom": 3.2, "centre_eV": -2.44, "lower_mark_eV": -4.4, "upper_mark_eV": -0.4}, "Ti 3d": {"electrons_per_atom": 2.9, "centre_eV": -2.08, "lower_mark_eV": -4.1, "upper_mark_eV": -0.3}, "Ni 3d": {"electrons_per_atom": 8.8, "centre_eV": -2.51, "lower_mark_eV": -3.7, "upper_mark_eV": -1.4}}, "states_at_the_fermi_level_per_eV_per_atom": 0.61, "mean_states_per_eV_per_atom_in_ranges_from_the_fermi_level": {"−1.5 to 0 eV": 0.75, "−0.3 to 0 eV": 0.64, "0 to 0.3 eV": 0.57, "0 to 1.5 eV": 0.99}, "shares_at_the_fermi_level_percent": {"Ti 3d": 33, "Hf 5d": 26, "Ni 3d": 21, "the rest": 21}, "states_at_the_fermi_level_per_eV_per_atom_of_its_element": {"Hf 5d": 0.63, "Ti 3d": 0.81, "Ni 3d": 0.25}}, "structure": {"cell": {"a": 5.142, "b": 4.001, "c": 6.184, "beta": 111.92}, "sites": [["Hf", "2e", 0.2199, 0.25, 0.4179], ["Ti", "2e", 0.2198, 0.25, 0.9202], ["Ni", "2e", 0.6636, 0.25, 0.2756], ["Ni", "2e", 0.6744, 0.25, 0.8239]], "relaxed_in": "r²SCAN", "starting_structure": "a calculated one from the Alexandria database"}, "ground_state": {"method": "r²SCAN", "program": "our DFT code", "energy_above_hull_meV_per_atom": 1, "magnetic_order": "none"}, "notes_on_the_results": {"notes": ["Within 1.5 eV of the Fermi level the density of states, per eV and atom and averaged over about 0.1 eV, is highest (1.39) at +1.10 eV. Within 1.5 eV of the Fermi level it is lowest (0.55) at +0.15 eV."]}, "run_times": {"this_property": ["Our DFT code, r²SCAN single point with density of states (8 atoms, 432 k-points, 2,688-point k-mesh for the density of states): 45 s on 16 vCPUs (AMD EPYC)."]}}